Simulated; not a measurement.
{"material": "amorphous SiO₂/largely crystalline HfO₂ with an oxide layer of 75% Sn and 25% Al", "family": "dipole layers between amorphous silica and largely crystalline hafnia", "design": {"dopant": "Sn", "codopant": "Al", "share": 25}, "added_cations_1e14_per_cm2": {"Al": 1.81, "Sn": 5.44}, "method": "Learned potentials made this structure. NEP89 quenched the two films, and PET-MAD relaxed them, and then, with every mass set to 25 u, melted the middle of the stack at 5000 K, held it at 3200 K for 4.5 ps, cooled it to 1400 K in 9 ps and then to 100 K, and relaxed it. r²SCAN at 500 eV (PAW, Γ point, dipole correction) then relaxed it for up to 12 steps, towards 0.12 eV/Å. Atoms tagged 0 stayed where the potentials put them, and those tagged 2 moved as one body. The undoped stacks' and crystalline oxides' values were calculated beforehand in the DFT code, with the same PAW files. A threshold shift is the vacuum step of a blank, which is the same stack with a layer of HfO₂, less this stack's.", "check_against_measurements": "This method missed its check: for six elements, differences between mean shifts were 0.32 V off, where 0.25 was allowed and predicting no change gives 0.44. That supports a large change's direction, and not its size. The other quantities are unchecked. Measured with Al alone, in other stacks: +40 mV for each 10¹⁴/cm² (Suarez-Segovia et al., IEEE Electron Device Letters), and +0.12 V for 0.56 nm of its oxide (Zheng et al., IEEE Transactions on Electron Devices, 2022). No measured shift was compared for Sn.", "limits": "There is no silicon channel, gate metal or fixed charge, and the layer was put at the interface by hand. The potentials have no explicit long-range electrostatics. PET-MAD's energies favour large dipoles more than r²SCAN's do, so it probably exaggerates differences between layers. The slab's free faces can set its gap. The melt's height is fixed by an assumed volume for each oxide, which the added thickness mostly repeats.", "note": "This is one small glass. Its step scatters from glass to glass by 0.6 to 1.2 V, depending on the layer, so only the mean of many is a prediction. A state's shares are as the DFT code divides it among the atoms, and another division would give other shares.", "zero_of_the_shifts": "The blank only adds HfO₂ to HfO₂, which should shift nothing, yet its vacuum step lies 0.26 ± 0.05 V from that of the stack with no layer, for an unknown cause. So the zero of these shifts is unsure by about that much, and those from the blank were mostly more negative than the measured ones.", "threshold_shift_of_all_cells_V": {"mean": 0.015, "standard_error": 0.067, "cells": 117, "mean_from_the_stack_with_no_layer": 0.282}, "r2SCAN": {"vacuum_step_hafnia_less_silica_eV": -1.075, "slab_gap_eV": 2.418, "highest_filled_state_shares": {"O": 0.95, "Si": 0.0, "Hf": 0.05, "Sn": 0.0, "Al": 0.0}, "lowest_empty_state_shares": {"O": 0.62, "Si": 0.02, "Hf": 0.03, "Sn": 0.32, "Al": 0.01}, "threshold_shift_V": -0.45, "largest_force_left_eV_per_angstrom": 0.052, "dopants": {"Al": {"effective_coordination_number": 3.95, "oxygen_bond_angstrom": 1.782, "share_of_its_oxygens_on_Si": 0.29, "share_of_its_oxygens_on_Hf": 0.71}, "Sn": {"effective_coordination_number": 4.55, "oxygen_bond_angstrom": 1.991, "share_of_its_oxygens_on_Si": 0.41, "share_of_its_oxygens_on_Hf": 0.45}}, "Si_O_Si_bridges": 42, "oxygens_on_one_Si": 12, "O_O_bonds": 0}, "structure_from_the_learned_potentials": {"cell_angstrom": [10.5, 10.5, 29.0], "elements": "O Si Si O O O Si O O O O Si O Si Si O Si Si O O O Si Si O O O O O O O O O Si O O O Si Si O O O Si O O O O Si O Si O Si O O O O Si O O Si Si O O Si Si O O Si O Si O O O Hf O O Hf O O Hf O O O Hf Hf Hf O O Hf O O Hf O O Hf O O O Hf O O O O O O Hf Hf O O O O O O O O O O O Hf Hf O O O O O O Hf Hf O O Hf O O Hf Hf Hf O O O O Hf O Hf Hf Hf O Sn O Al Sn O O O O O Sn O O O Sn O O O Al O Sn O Sn", "tags": "11011110011110101111101110110111100101000000001100000110011111001001000012212211222112212211122211111112211121121222122111212212221122222111122111111111111111111111111", "positions_angstrom": [[1.432, 2.351, 9.302], [1.764, 7.999, 9.295], [0.545, 3.571, 8.772], [0.794, 2.68, 11.838], [0.015, 4.394, 10.084], [7.294, 2.486, 11.997], [1.93, 6.344, 13.299], [4.433, 6.752, 5.185], [5.133, 9.379, 5.681], [8.732, 9.076, 10.352], [4.855, 5.526, 9.41], [0.182, 4.181, 11.702], [5.733, 7.83, 14.898], [8.955, 9.348, 6.822], [3.411, 10.004, 11.021], [5.259, 4.156, 5.241], [9.448, 7.663, 10.613], [9.159, 8.391, 15.775], [0.809, 10.465, 13.317], [5.463, 2.092, 9.958], [9.314, 4.316, 12.607], [8.358, 6.497, 8.075], [1.942, 9.328, 13.509], [4.945, 3.736, 11.885], [1.184, 5.312, 12.308], [4.256, 7.725, 7.623], [8.837, 6.566, 9.597], [9.271, 7.205, 12.113], [6.817, 6.023, 7.999], [1.32, 7.857, 13.294], [9.461, 1.672, 13.851], [6.03, 2.112, 14.316], [5.821, 0.611, 9.413], [9.848, 2.943, 7.798], [9.446, 10.3, 8.036], [3.277, 9.536, 12.6], [4.066, 5.213, 5.619], [1.034, 1.566, 10.666], [5.896, 3.523, 7.651], [5.955, 1.586, 5.726], [10.474, 4.151, 5.508], [6.244, 3.152, 6.106], [1.408, 8.662, 7.859], [2.59, 8.597, 5.618], [10.284, 9.016, 5.896], [8.441, 7.936, 7.396], [6.198, 3.107, 11.005], [10.133, 0.779, 10.382], [6.064, 0.06, 6.34], [7.864, 3.404, 5.919], [1.165, 8.214, 6.326], [2.559, 4.74, 5.172], [1.379, 4.453, 7.675], [7.441, 0.554, 9.556], [2.382, 0.744, 10.963], [1.242, 4.994, 6.123], [0.971, 6.608, 6.154], [2.446, 6.545, 9.122], [10.275, 0.48, 14.494], [8.958, 10.473, 9.582], [4.934, 10.227, 10.495], [6.92, 4.181, 10.014], [9.262, 3.897, 6.583], [3.867, 6.323, 8.412], [2.863, 8.872, 10.05], [5.434, 0.229, 7.839], [4.122, 8.143, 6.024], [0.512, 7.858, 10.268], [6.134, 4.733, 8.713], [9.126, 5.378, 7.225], [7.634, 10.082, 6.182], [3.843, 5.244, 7.218], [2.277, 4.895, 19.693], [5.645, 7.63, 22.012], [5.644, 10.353, 21.818], [2.776, 1.144, 15.705], [9.144, 7.629, 22.01], [7.396, 5.144, 23.773], [0.428, 2.004, 17.747], [8.729, 6.134, 17.736], [9.147, 10.353, 21.819], [0.394, 2.703, 23.823], [9.144, 3.851, 23.4], [8.164, 4.223, 16.999], [6.003, 1.426, 16.348], [3.893, 5.144, 23.773], [9.142, 2.379, 22.01], [5.688, 5.065, 19.618], [3.894, 7.952, 23.825], [7.394, 2.702, 23.828], [8.996, 10.34, 19.675], [2.443, 0.85, 17.869], [5.625, 6.528, 18.161], [9.146, 9.1, 23.402], [0.395, 7.952, 23.825], [0.395, 10.394, 23.776], [3.459, 6.496, 12.786], [2.27, 10.267, 19.694], [7.216, 9.123, 19.77], [7.965, 8.644, 16.811], [1.683, 5.939, 17.781], [7.383, 1.038, 20.213], [0.666, 6.158, 20.106], [0.393, 5.144, 23.773], [2.145, 3.85, 23.4], [7.358, 7.622, 18.485], [3.823, 6.309, 20.085], [7.201, 6.339, 20.153], [7.394, 10.393, 23.775], [3.786, 1.086, 20.135], [5.522, 1.324, 18.284], [9.146, 5.104, 21.816], [4.128, 3.716, 20.081], [2.145, 10.352, 21.818], [5.645, 5.104, 21.817], [5.645, 2.379, 22.013], [6.744, 3.97, 18.332], [5.645, 3.85, 23.4], [7.394, 6.515, 22.3], [9.899, 3.64, 17.567], [3.732, 4.571, 17.919], [9.369, 0.827, 18.025], [2.145, 2.378, 22.01], [7.747, 2.369, 16.108], [3.894, 2.703, 23.826], [3.894, 1.264, 22.301], [3.744, 2.508, 18.518], [7.395, 7.952, 23.827], [2.144, 5.104, 21.817], [2.145, 9.1, 23.401], [0.148, 8.075, 16.547], [1.993, 8.678, 18.334], [0.394, 6.514, 22.299], [5.645, 9.1, 23.402], [0.393, 1.264, 22.3], [2.144, 7.63, 22.009], [3.894, 10.394, 23.776], [1.726, 3.071, 19.078], [9.342, 9.733, 14.895], [3.952, 7.673, 18.582], [0.467, 0.663, 20.041], [7.394, 1.264, 22.302], [3.894, 6.515, 22.299], [5.688, 10.399, 19.717], [1.877, 3.004, 16.329], [10.484, 6.904, 18.391], [9.466, 8.406, 19.137], [4.962, 8.772, 16.109], [5.088, 6.38, 13.822], [4.311, 2.444, 16.393], [4.7, 10.467, 15.717], [3.001, 1.861, 13.896], [6.6, 5.868, 12.754], [4.335, 4.722, 14.811], [4.46, 3.069, 13.626], [3.991, 9.089, 19.965], [2.288, 9.516, 15.137], [8.941, 7.085, 14.904], [8.454, 5.999, 13.392], [1.765, 5.886, 14.857], [5.464, 8.984, 17.852], [0.646, 0.946, 15.814], [1.882, 8.437, 16.528], [3.519, 7.722, 16.52], [7.923, 2.813, 13.863], [7.972, 4.577, 14.863], [2.661, 4.827, 16.257]]}, "structure_after_r2SCAN": {"cell_angstrom": [10.5, 10.5, 29.0], "elements": "O Si Si O O O Si O O O O Si O Si Si O Si Si O O O Si Si O O O O O O O O O Si O O O Si Si O O O Si O O O O Si O Si O Si O O O O Si O O Si Si O O Si Si O O Si O Si O O O Hf O O Hf O O Hf O O O Hf Hf Hf O O Hf O O Hf O O Hf O O O Hf O O O O O O Hf Hf O O O O O O O O O O O Hf Hf O O O O O O Hf Hf O O Hf O O Hf Hf Hf O O O O Hf O Hf Hf Hf O Sn O Al Sn O O O O O Sn O O O Sn O O O Al O Sn O Sn", "tags": "11011110011110101111101110110111100101000000001100000110011111001001000012212211222112212211122211111112211121121222122111212212221122222111122111111111111111111111111", "positions_angstrom": [[1.446, 2.32, 9.24], [1.79, 7.971, 9.272], [0.545, 3.571, 8.772], [0.973, 2.533, 11.8], [0.07, 4.334, 10.127], [7.507, 2.448, 11.89], [2.189, 6.102, 13.282], [4.433, 6.752, 5.185], [5.133, 9.379, 5.681], [8.764, 9.037, 10.377], [4.858, 5.523, 9.414], [0.378, 4.029, 11.702], [6.147, 7.403, 14.777], [8.955, 9.348, 6.822], [3.516, 9.896, 10.936], [5.259, 4.156, 5.241], [9.507, 7.627, 10.617], [9.581, 8.014, 15.686], [1.049, 10.189, 13.226], [5.551, 2.071, 9.958], [9.559, 4.118, 12.666], [8.358, 6.497, 8.075], [2.174, 9.059, 13.426], [5.124, 3.645, 11.921], [1.419, 5.118, 12.275], [4.256, 7.725, 7.623], [8.907, 6.555, 9.57], [9.356, 7.092, 12.095], [6.817, 6.023, 7.999], [1.547, 7.593, 13.261], [9.616, 1.291, 13.704], [6.343, 1.779, 14.163], [5.884, 0.592, 9.394], [9.848, 2.943, 7.798], [9.446, 10.3, 8.036], [3.454, 9.342, 12.479], [4.066, 5.213, 5.619], [1.132, 1.463, 10.579], [5.896, 3.523, 7.651], [5.955, 1.586, 5.726], [10.474, 4.151, 5.508], [6.244, 3.152, 6.106], [1.408, 8.662, 7.859], [2.59, 8.597, 5.618], [10.284, 9.016, 5.896], [8.441, 7.936, 7.396], [6.354, 3.072, 10.967], [10.2, 0.713, 10.364], [6.064, 0.06, 6.34], [7.864, 3.404, 5.919], [1.165, 8.214, 6.326], [2.559, 4.74, 5.172], [1.379, 4.453, 7.675], [7.494, 0.526, 9.55], [2.467, 0.616, 10.844], [1.242, 4.994, 6.123], [0.971, 6.608, 6.154], [2.42, 6.497, 9.084], [10.51, 0.179, 14.397], [9.0, 10.427, 9.592], [5.035, 10.178, 10.46], [6.984, 4.183, 9.969], [9.262, 3.897, 6.583], [3.867, 6.323, 8.412], [2.986, 8.772, 9.953], [5.434, 0.229, 7.839], [4.122, 8.143, 6.024], [0.567, 7.893, 10.288], [6.134, 4.733, 8.713], [9.126, 5.378, 7.225], [7.634, 10.082, 6.182], [3.843, 5.244, 7.218], [2.691, 4.469, 19.568], [6.075, 7.18, 21.868], [6.073, 9.904, 21.674], [3.084, 0.795, 15.574], [9.574, 7.18, 21.866], [7.826, 4.694, 23.629], [0.784, 1.586, 17.662], [9.164, 5.708, 17.63], [9.577, 9.903, 21.675], [0.824, 2.253, 23.679], [9.574, 3.401, 23.256], [8.516, 3.833, 16.896], [6.353, 1.026, 16.173], [4.323, 4.694, 23.629], [9.572, 1.929, 21.866], [6.08, 4.647, 19.488], [4.323, 7.502, 23.681], [7.824, 2.252, 23.685], [9.398, 9.905, 19.55], [2.825, 0.438, 17.706], [6.033, 6.12, 18.018], [9.576, 8.65, 23.258], [0.825, 7.502, 23.681], [0.825, 9.945, 23.632], [3.704, 6.31, 12.753], [2.686, 9.846, 19.559], [7.616, 8.695, 19.612], [8.339, 8.169, 16.679], [2.098, 5.547, 17.682], [7.791, 0.603, 20.058], [1.077, 5.73, 19.977], [0.823, 4.695, 23.629], [2.575, 3.4, 23.256], [7.775, 7.169, 18.371], [4.242, 5.886, 19.936], [7.623, 5.884, 20.008], [7.824, 9.943, 23.632], [4.201, 0.656, 19.978], [5.917, 0.908, 18.11], [9.576, 4.654, 21.672], [4.541, 3.279, 19.949], [2.575, 9.903, 21.674], [6.075, 4.654, 21.673], [6.075, 1.929, 21.869], [7.112, 3.541, 18.208], [6.075, 3.401, 23.256], [7.824, 6.065, 22.156], [10.238, 3.193, 17.453], [4.127, 4.162, 17.788], [9.748, 0.373, 17.885], [2.575, 1.928, 21.867], [8.082, 2.023, 15.939], [4.324, 2.253, 23.682], [4.324, 0.814, 22.157], [4.151, 2.094, 18.382], [7.825, 7.502, 23.683], [2.573, 4.654, 21.673], [2.575, 8.65, 23.257], [0.547, 7.742, 16.482], [2.394, 8.257, 18.224], [0.823, 6.064, 22.155], [6.075, 8.65, 23.258], [0.823, 0.814, 22.156], [2.574, 7.18, 21.865], [4.324, 9.944, 23.633], [2.135, 2.655, 18.944], [9.662, 9.381, 14.834], [4.361, 7.266, 18.434], [0.883, 0.25, 19.882], [7.823, 0.814, 22.158], [4.324, 6.065, 22.155], [6.1, 9.982, 19.556], [2.225, 2.649, 16.199], [10.902, 6.505, 18.281], [9.877, 7.982, 19.032], [5.374, 8.39, 15.964], [5.352, 6.027, 13.695], [4.663, 2.047, 16.241], [5.083, 10.067, 15.532], [3.301, 1.51, 13.756], [6.864, 5.593, 12.602], [4.619, 4.394, 14.726], [4.746, 2.733, 13.574], [4.405, 8.658, 19.828], [2.581, 9.209, 15.041], [9.526, 6.678, 14.821], [8.649, 5.798, 13.366], [2.092, 5.592, 14.824], [5.836, 8.599, 17.702], [0.927, 0.67, 15.673], [2.274, 8.08, 16.412], [3.907, 7.372, 16.356], [8.201, 2.587, 13.759], [8.117, 4.325, 14.814], [3.009, 4.459, 16.16]]}, "run_times": ["melt and quench of 2 cells with the learned potential PET-MAD, 64 runs (167 atoms): 3,048 to 6,376 s each on 4 vCPUs (AMD EPYC, Intel Xeon).", "r²SCAN relaxation, 128 runs (167 atoms): 121 to 1,069 s each on 16 vCPUs (AMD EPYC, Intel Xeon).", "HSE06 single point, 2 runs (167 atoms): 649 to 962 s each on 16 vCPUs (Intel Xeon)."]}